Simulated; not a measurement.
{"formula": "Ba2MgMo4O10(SeO3)4", "space_group": "P1", "property": "effective masses", "method": {"name": "r²SCAN+U without spin–orbit coupling or phonons, as the bare bands' conductivity masses, averaged over each edge's carriers at 300 K", "program": "The DFT code and BoltzTraP2 26.3.1"}, "notes": ["A carrier's mass is the harmonic mean over directions.", "The distance to the next band is the least at one k-point, among the states within 0.1 eV of the edge.", "A density-of-states mass is that of one band with both spins which would hold as many carriers.", "The moments are held in their order, which a real crystal may have lost at 300 K. Another order, even of nearly the same energy, can halve or double a heavy mass.", "Values are capped at 50 mₑ. A heavier mass is only rough, and the interpolation's noise can make it far too light.", "These masses can depend strongly on the U, and with the same U two codes differed by a quarter in one of our tests. Real carriers in such a crystal may hop as small polarons, which are left out.", "Coordinates of k are in the reciprocal axes of the conventional cell.", "The remaining notes are on the crystal's structure and ground state.", "The gap in r²SCAN+U may be too narrow, but a U on Mo or W can also open a gap in a crystal that is really a metal.", "r²SCAN+U can choose the wrong magnetic order, or give one to a crystal that really has none.", "A U can give moments to a compound with one d electron that really has none, as it does the metal SrVO₃, and VO₂, whose ions really pair."], "caution": "Some of these results are doubtful; see the notes after them.", "structure": {"cell": {"a": 7.911, "b": 7.986, "c": 8.887, "alpha": 89.36, "beta": 64.52, "gamma": 90.13}, "sites": [["Ba", "1a", 0, 0, 0], ["Ba", "1a", 0.4665, 0.4899, 0.001], ["Mg", "1a", 0.8699, 0.7166, 0.7256], ["Mo", "1a", 0.1066, 0.4758, 0.7592], ["Mo", "1a", 0.3879, -0.0104, 0.2069], ["Mo", "1a", 0.5976, 0.0062, 0.7802], ["Mo", "1a", 0.8652, 0.4855, 0.1967], ["Se", "1a", 0.1344, 0.6263, 0.4011], ["Se", "1a", 0.3648, 0.1283, 0.5702], ["Se", "1a", 0.5483, 0.6333, 0.5692], ["Se", "1a", 0.9568, 0.1402, 0.4082], ["O", "1a", 0.0487, 0.41, 0.992], ["O", "1a", 0.0778, -0.0256, 0.2905], ["O", "1a", 0.1149, 0.6968, 0.7602], ["O", "1a", 0.1097, 0.5077, 0.2559], ["O", "1a", 0.1643, 0.2236, 0.7112], ["O", "1a", 0.2101, 0.4794, 0.4982], ["O", "1a", 0.2702, 0.0057, 0.4709], ["O", "1a", 0.3377, 0.7243, 0.2794], ["O", "1a", 0.3753, 0.983, 0.7098], ["O", "1a", 0.3617, 0.2006, 0.181], ["O", "1a", 0.4067, 0.4885, 0.7071], ["O", "1a", 0.408, 0.9105, 0.004], ["O", "1a", 0.5525, 0.211, 0.8304], ["O", "1a", 0.613, 0.9773, 0.1875], ["O", "1a", 0.6298, 0.725, 0.7011], ["O", "1a", 0.6607, 0.4347, 0.1852], ["O", "1a", 0.7409, 0.5147, 0.4555], ["O", "1a", 0.7531, 0.0344, 0.5304], ["O", "1a", 0.7978, 0.9324, 0.8205], ["O", "1a", 0.856, 0.4807, 0.7955], ["O", "1a", 0.8877, 0.2273, 0.2686], ["O", "1a", 0.8865, 0.6967, 0.151]], "relaxed_in": "r²SCAN+U (U = 2.7 eV on Mo)", "starting_structure": "a calculated one from the Materials Project"}, "values": {"electron_mass_mₑ": 23, "electron_masses_by_direction_mₑ": {"along c": 8.7, "at 2° from b": "over 50", "at 2° from the normal to the bc plane": "over 50"}, "electron_density_of_states_mass_mₑ": 9.1, "effective_density_of_conduction_states_at_300_K_per_cm3": 6.9e+20, "conduction_bottom_at": "zone-boundary point k = (0, 0.5, 0)", "distance_to_the_next_conduction_band_of_its_spin_eV": 0.19, "distance_to_the_conduction_bottom_of_the_other_spin_eV": 0.2, "hole_mass_mₑ": "over 50", "hole_masses_by_direction_mₑ": {"at 7° from [10−1]": 29, "at 5° from [101]": "over 50", "at 5° from b": "over 50"}, "hole_density_of_states_mass_mₑ": 12, "effective_density_of_valence_states_at_300_K_per_cm3": 1.1e+21, "valence_top_at": "zone-boundary point k = (0.5, 0, 0)", "distance_to_the_next_valence_band_of_its_spin_eV": 0.2, "distance_to_the_valence_top_of_the_other_spin_eV": 1.77}, "ground_state": {"method": "r²SCAN+U", "program": "dft", "energy_above_hull_meV_per_atom": 84, "magnetic_order": "ferromagnetic", "kind_of_order_is_decided_in_this_method": false}, "notes_on_the_results": {"notes": ["The conduction band comes within 0.02 eV of its bottom at the zone-boundary point k = (0.5, −0.5, 0) too.", "Electrons, whose edge lies at the zone-boundary point k = (0, 0.5, 0): 8.70 mₑ along c, 72 at 2° from b and 480 at 2° from the normal to the bc plane, with a harmonic mean of 22.9. Their band comes within 0.02 eV of that edge at the zone-boundary point k = (0.5, −0.5, 0), where the gap counts as direct. Their density-of-states mass, that of one band with both spins which would hold as many carriers as all their valleys do, is 9.14 mₑ. At the edge's own wavevector, the next band of its spin lies 0.28 eV higher. Among the states within 0.1 eV of the edge, that vertical distance falls to about 0.19 eV. The other spin's edge lies about 0.20 eV higher.", "The valence band comes within 0.02 eV of its top at the zone-boundary point k = (0.5, −0.5, 0) too.", "Holes, whose edge lies at the zone-boundary point k = (0.5, 0, 0): 28.6 mₑ at 7° from [10−1], 160 at 5° from [101] and 810 at 5° from b, with a harmonic mean of 71. Their band comes within 0.02 eV of that edge at the zone-boundary point k = (0.5, −0.5, 0), where the gap counts as direct. Their density-of-states mass, that of one band with both spins which would hold as many carriers as all their valleys do, is 12.4 mₑ. At the edge's own wavevector, the next band of its spin lies 0.26 eV lower. Among the states within 0.1 eV of the edge, that vertical distance falls to about 0.20 eV. The other spin's edge lies about 1.77 eV lower.", "The remaining notes are on the crystal's structure and ground state.", "Another structure of this formula, one from the Materials Project in space group P1 too but with its atoms arranged differently, lies 16 meV per atom below the crystal.", "The magnetic order is undecided, since the lowest states are too close to rank with confidence."], "on_the_method": {"known_error": "We have no test on magnets or on bands as narrow as its electrons' and holes', whose masses depend strongly on the functional and the U, and whose real carriers often hop as small polarons."}}, "run_times": {"this_property": ["r²SCAN+U single point with band energies, 5 runs (33 atoms, 80 k-points, spin-polarised): from 95 s (bands at 1 k-point) to 11 min (bands at 320 k-points) on 16 vCPUs (Intel Xeon), summing to 29 min.", "BoltzTraP2, band interpolation and Boltzmann transport (33 atoms, 9 bands, 147 irreducible k-points): 5 s on 4 vCPUs (AMD EPYC).", "Together these used 7.8 vCPU-hours."]}}